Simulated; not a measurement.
{"material": "amorphous SiO₂/largely crystalline HfO₂ with an oxide layer of 75% Ca and 25% La", "family": "dipole layers between amorphous silica and largely crystalline hafnia", "design": {"dopant": "La", "codopant": "Ca", "share": 75}, "added_cations_1e14_per_cm2": {"Ca": 5.44, "La": 1.81}, "method": "Learned potentials made this structure. NEP89 quenched the two films, and PET-MAD relaxed them, and then, with every mass set to 25 u, melted the middle of the stack at 5000 K, held it at 3200 K for 4.5 ps, cooled it to 1400 K in 9 ps and then to 100 K, and relaxed it. r²SCAN at 500 eV (PAW, Γ point, dipole correction) then relaxed it for up to 12 steps, towards 0.12 eV/Å. Atoms tagged 0 stayed where the potentials put them, and those tagged 2 moved as one body. The undoped stacks' and crystalline oxides' values were calculated beforehand in the DFT code, with the same PAW files. A threshold shift is the vacuum step of a blank, which is the same stack with a layer of HfO₂, less this stack's.", "check_against_measurements": "This method missed its check: for six elements, differences between mean shifts were 0.32 V off, where 0.25 was allowed and predicting no change gives 0.44. That supports a large change's direction, and not its size. The other quantities are unchecked. No measured shift was compared for Ca.", "limits": "There is no silicon channel, gate metal or fixed charge, and the layer was put at the interface by hand. The potentials have no explicit long-range electrostatics. PET-MAD's energies favour large dipoles more than r²SCAN's do, so it probably exaggerates differences between layers. The slab's free faces can set its gap. The melt's height is fixed by an assumed volume for each oxide, which the added thickness mostly repeats.", "note": "This is one small glass. Its step scatters from glass to glass by 0.6 to 1.2 V, depending on the layer, so only the mean of many is a prediction. A state's shares are as the DFT code divides it among the atoms, and another division would give other shares.", "zero_of_the_shifts": "The blank only adds HfO₂ to HfO₂, which should shift nothing, yet its vacuum step lies 0.26 ± 0.05 V from that of the stack with no layer, for an unknown cause. So the zero of these shifts is unsure by about that much, and those from the blank were mostly more negative than the measured ones.", "threshold_shift_of_all_cells_V": {"mean": -0.811, "standard_error": 0.077, "cells": 128, "mean_from_the_stack_with_no_layer": -0.547}, "r2SCAN": {"vacuum_step_hafnia_less_silica_eV": 0.32, "slab_gap_eV": 3.821, "highest_filled_state_shares": {"O": 0.96, "Si": 0.0, "Hf": 0.04, "La": 0.0, "Ca": 0.0}, "lowest_empty_state_shares": {"O": 0.71, "Si": 0.23, "Hf": 0.01, "La": 0.01, "Ca": 0.04}, "threshold_shift_V": -1.69, "largest_force_left_eV_per_angstrom": 0.073, "dopants": {"Ca": {"effective_coordination_number": 4.12, "oxygen_bond_angstrom": 2.29, "share_of_its_oxygens_on_Si": 0.42, "share_of_its_oxygens_on_Hf": 0.62}, "La": {"effective_coordination_number": 5.89, "oxygen_bond_angstrom": 2.474, "share_of_its_oxygens_on_Si": 0.42, "share_of_its_oxygens_on_Hf": 0.58}}, "Si_O_Si_bridges": 44, "oxygens_on_one_Si": 8, "O_O_bonds": 0}, "structure_from_the_learned_potentials": {"cell_angstrom": [10.5, 10.5, 29.0], "elements": "O O Si O O O O Si Si O O Si O O O Si O O Si Si Si O O Si O O O Si O O Si Si O O O O O Si Si O O O Si Si O O Si O O Si O O O O O O O O O Si O Si Si O O O O Si Si O O Si Hf O O O Hf Hf O O O Hf O Hf O Hf Hf O O Hf Hf O O O O Hf O O O O Hf Hf O Hf Hf O O O O O O O O O Hf Hf Hf Hf O O O O O Hf O O Hf O O O O Hf O O O Hf Hf O O O Hf O O O O O La Ca O La Ca O O O Ca O Ca Ca O Ca O", "tags": "10001011101011000110110111110011001110110101000100010101111001010000100011221212111121222222212221121212211211221112122212211111111212221122122111111111111111111", "positions_angstrom": [[9.437, 1.692, 11.26], [0.514, 7.755, 8.108], [7.578, 5.099, 6.146], [5.448, 2.96, 7.501], [0.044, 9.874, 10.767], [6.96, 9.418, 5.929], [9.894, 7.873, 12.31], [7.224, 1.555, 14.747], [2.634, 0.55, 9.551], [1.35, 4.02, 5.562], [1.232, 9.701, 13.216], [0.034, 3.964, 6.546], [1.283, 1.424, 9.819], [4.536, 8.824, 12.686], [3.249, 5.728, 5.792], [6.077, 6.374, 8.4], [7.47, 6.648, 5.573], [10.024, 6.314, 10.002], [10.289, 0.849, 10.131], [3.808, 7.034, 6.556], [5.081, 2.895, 11.184], [7.418, 1.693, 13.027], [5.039, 7.69, 5.728], [8.306, 0.76, 12.056], [3.915, 5.665, 11.392], [7.597, 10.401, 10.869], [5.897, 1.673, 10.515], [5.537, 5.655, 11.337], [6.71, 7.757, 7.833], [0.316, 5.029, 7.738], [6.34, 0.244, 9.877], [4.061, 9.176, 11.178], [4.504, 6.445, 7.93], [2.979, 3.756, 7.633], [6.171, 7.946, 14.679], [3.145, 0.044, 11.044], [5.891, 2.361, 15.166], [4.164, 3.02, 8.458], [10.26, 6.408, 11.615], [9.167, 10.23, 12.985], [4.05, 3.232, 5.31], [2.045, 5.991, 9.393], [5.555, 2.891, 5.894], [10.457, 9.411, 12.34], [9.461, 0.794, 8.74], [3.743, 1.508, 8.866], [9.966, 0.881, 7.211], [5.29, 9.524, 10.166], [0.534, 10.145, 6.898], [2.902, 4.169, 6.042], [2.411, 9.718, 8.638], [6.174, 6.222, 9.99], [6.595, 4.036, 5.382], [6.026, 4.153, 11.773], [0.008, 2.388, 6.934], [3.9, 6.598, 14.197], [6.034, 6.589, 12.575], [3.131, 7.976, 10.659], [1.387, 6.274, 11.878], [0.559, 6.25, 8.749], [9.084, 4.483, 5.981], [5.061, 7.527, 13.621], [1.488, 8.949, 7.552], [4.464, 3.698, 9.879], [8.576, 0.774, 6.401], [6.12, 1.372, 5.719], [6.996, 5.216, 7.682], [7.029, 0.372, 6.655], [2.621, 6.454, 10.83], [2.605, 8.134, 6.666], [6.599, 0.377, 8.28], [6.583, 7.89, 6.209], [4.122, 3.825, 19.398], [0.805, 8.056, 19.13], [6.493, 5.533, 23.682], [1.574, 0.285, 21.876], [9.41, 3.774, 19.585], [2.685, 9.032, 22.158], [5.396, 2.05, 19.83], [9.351, 3.784, 21.678], [8.27, 0.742, 17.863], [1.438, 3.491, 15.869], [8.743, 6.906, 17.748], [1.495, 1.923, 18.505], [4.051, 2.035, 23.647], [4.097, 1.883, 16.579], [0.099, 0.282, 23.264], [4.104, 0.286, 21.682], [9.3, 2.035, 23.638], [2.688, 2.035, 22.167], [7.935, 5.533, 22.154], [9.298, 5.538, 23.634], [6.495, 9.028, 23.683], [5.26, 3.357, 17.664], [1.242, 2.033, 23.69], [5.35, 0.28, 23.267], [4.102, 3.782, 21.683], [5.537, 0.717, 17.66], [7.378, 0.027, 15.196], [6.821, 3.781, 21.876], [3.711, 7.167, 19.43], [5.348, 7.28, 23.261], [5.316, 8.773, 19.102], [5.349, 3.781, 23.268], [7.937, 2.032, 22.16], [2.791, 3.358, 17.776], [2.792, 5.455, 20.042], [1.572, 3.783, 21.877], [3.076, 0.432, 18.11], [8.461, 8.951, 19.94], [9.349, 7.282, 21.671], [6.821, 0.282, 21.873], [0.051, 3.162, 17.408], [0.663, 5.378, 15.884], [9.249, 0.348, 19.554], [0.096, 3.783, 23.266], [9.334, 5.164, 16.885], [2.685, 5.535, 22.161], [1.241, 5.536, 23.684], [9.353, 0.287, 21.676], [8.037, 2.04, 20.049], [4.099, 7.28, 21.677], [6.494, 2.029, 23.687], [4.495, 0.091, 19.542], [0.039, 2.094, 19.878], [2.815, 2.172, 20.057], [1.814, 9.191, 17.909], [3.331, 3.225, 15.155], [0.337, 0.13, 18.322], [8.103, 3.862, 18.016], [3.105, 7.642, 17.534], [0.096, 7.282, 23.258], [8.221, 5.563, 20.14], [1.568, 7.283, 21.866], [4.052, 9.031, 23.633], [7.935, 9.032, 22.153], [6.796, 2.209, 18.342], [2.972, 9.126, 20.022], [6.819, 7.282, 21.865], [1.243, 9.03, 23.683], [9.733, 7.071, 19.55], [9.3, 9.034, 23.628], [4.05, 5.536, 23.638], [10.494, 5.302, 18.936], [1.686, 1.464, 16.335], [8.395, 5.262, 15.182], [2.6, 1.118, 13.69], [6.827, 7.1, 19.107], [4.13, 2.545, 12.398], [9.842, 0.433, 16.045], [2.05, 7.142, 15.466], [5.109, 5.744, 19.15], [4.005, 0.334, 15.272], [9.278, 5.463, 12.398], [5.659, 9.526, 16.194], [8.585, 2.273, 15.248], [4.941, 4.166, 14.113], [8.111, 6.973, 13.86], [0.903, 8.962, 16.189], [9.284, 3.647, 13.631], [0.763, 2.753, 14.162]]}, "structure_after_r2SCAN": {"cell_angstrom": [10.5, 10.5, 29.0], "elements": "O O Si O O O O Si Si O O Si O O O Si O O Si Si Si O O Si O O O Si O O Si Si O O O O O Si Si O O O Si Si O O Si O O Si O O O O O O O O O Si O Si Si O O O O Si Si O O Si Hf O O O Hf Hf O O O Hf O Hf O Hf Hf O O Hf Hf O O O O Hf O O O O Hf Hf O Hf Hf O O O O O O O O O Hf Hf Hf Hf O O O O O Hf O O Hf O O O O Hf O O O Hf Hf O O O Hf O O O O O La Ca O La Ca O O O Ca O Ca Ca O Ca O", "tags": "10001011101011000110110111110011001110110101000100010101111001010000100011221212111121222222212221121212211211221112122212211111111212221122122111111111111111111", "positions_angstrom": [[9.444, 1.696, 11.233], [0.514, 7.755, 8.108], [7.578, 5.099, 6.146], [5.448, 2.96, 7.501], [0.082, 9.883, 10.737], [6.96, 9.418, 5.929], [9.91, 7.893, 12.265], [7.246, 1.515, 14.674], [2.636, 0.552, 9.55], [1.35, 4.02, 5.562], [1.289, 9.68, 13.165], [0.034, 3.964, 6.546], [1.289, 1.445, 9.784], [4.573, 8.829, 12.655], [3.249, 5.728, 5.792], [6.077, 6.374, 8.4], [7.47, 6.648, 5.573], [10.02, 6.308, 9.986], [10.306, 0.856, 10.118], [3.808, 7.034, 6.556], [5.121, 2.9, 11.168], [7.378, 1.643, 12.954], [5.039, 7.69, 5.728], [8.322, 0.743, 12.023], [3.931, 5.67, 11.357], [7.629, 10.374, 10.832], [5.936, 1.683, 10.484], [5.552, 5.658, 11.329], [6.71, 7.757, 7.833], [0.316, 5.029, 7.738], [6.356, 0.24, 9.877], [4.071, 9.184, 11.163], [4.504, 6.445, 7.93], [2.979, 3.756, 7.633], [6.188, 7.942, 14.654], [3.147, 0.046, 11.033], [5.937, 2.326, 15.131], [4.164, 3.02, 8.458], [10.271, 6.425, 11.597], [9.218, 10.246, 12.95], [4.05, 3.232, 5.31], [2.051, 6.002, 9.373], [5.555, 2.891, 5.894], [10.499, 9.416, 12.313], [9.461, 0.794, 8.74], [3.743, 1.508, 8.866], [9.966, 0.881, 7.211], [5.291, 9.535, 10.143], [0.534, 10.145, 6.898], [2.902, 4.169, 6.042], [2.411, 9.718, 8.638], [6.191, 6.228, 9.981], [6.595, 4.036, 5.382], [6.064, 4.16, 11.744], [0.008, 2.388, 6.934], [3.908, 6.609, 14.143], [6.051, 6.59, 12.558], [3.147, 7.983, 10.632], [1.396, 6.288, 11.849], [0.559, 6.25, 8.749], [9.084, 4.483, 5.981], [5.08, 7.534, 13.597], [1.488, 8.949, 7.552], [4.49, 3.702, 9.863], [8.576, 0.774, 6.401], [6.12, 1.372, 5.719], [6.996, 5.216, 7.682], [7.029, 0.372, 6.655], [2.637, 6.462, 10.812], [2.605, 8.134, 6.666], [6.599, 0.377, 8.28], [6.583, 7.89, 6.209], [4.139, 3.889, 19.282], [0.85, 8.053, 18.994], [6.518, 5.586, 23.562], [1.599, 0.338, 21.756], [9.397, 3.834, 19.491], [2.71, 9.084, 22.038], [5.417, 2.118, 19.724], [9.376, 3.836, 21.557], [8.313, 0.807, 17.746], [1.501, 3.562, 15.755], [8.771, 6.933, 17.61], [1.519, 1.996, 18.401], [4.075, 2.088, 23.526], [4.112, 1.878, 16.51], [0.123, 0.334, 23.143], [4.129, 0.338, 21.562], [9.324, 2.087, 23.517], [2.713, 2.087, 22.047], [7.96, 5.585, 22.034], [9.322, 5.59, 23.513], [6.519, 9.08, 23.562], [5.267, 3.392, 17.543], [1.266, 2.086, 23.57], [5.374, 0.332, 23.147], [4.126, 3.834, 21.563], [5.575, 0.742, 17.587], [7.424, -0.003, 15.133], [6.845, 3.833, 21.755], [3.734, 7.218, 19.32], [5.373, 7.332, 23.14], [5.351, 8.832, 18.994], [5.374, 3.833, 23.148], [7.961, 2.084, 22.04], [2.79, 3.44, 17.663], [2.817, 5.514, 19.912], [1.596, 3.835, 21.756], [3.106, 0.501, 18.022], [8.506, 8.993, 19.796], [9.373, 7.334, 21.551], [6.846, 0.334, 21.752], [0.076, 3.204, 17.214], [0.671, 5.426, 15.714], [9.271, 0.406, 19.435], [0.121, 3.835, 23.145], [9.357, 5.172, 16.766], [2.71, 5.587, 22.04], [1.265, 5.588, 23.564], [9.377, 0.339, 21.555], [8.048, 2.09, 19.929], [4.124, 7.333, 21.556], [6.518, 2.082, 23.566], [4.528, 0.15, 19.448], [0.047, 2.169, 19.74], [2.83, 2.237, 19.937], [1.853, 9.25, 17.826], [3.397, 3.228, 15.064], [0.384, 0.181, 18.24], [8.12, 3.893, 17.89], [3.156, 7.725, 17.409], [0.121, 7.335, 23.137], [8.236, 5.614, 20.011], [1.592, 7.336, 21.745], [4.076, 9.083, 23.512], [7.96, 9.084, 22.032], [6.815, 2.261, 18.228], [2.991, 9.187, 19.889], [6.844, 7.334, 21.745], [1.267, 9.082, 23.562], [9.75, 7.116, 19.422], [9.325, 9.086, 23.508], [4.074, 5.588, 23.518], [10.498, 5.325, 18.801], [1.769, 1.516, 16.218], [8.361, 5.23, 15.085], [2.634, 1.141, 13.667], [6.849, 7.154, 18.991], [4.166, 2.546, 12.367], [9.905, 0.501, 15.956], [2.062, 7.219, 15.376], [5.129, 5.798, 19.013], [4.059, 0.318, 15.22], [9.288, 5.487, 12.377], [5.71, 9.512, 16.195], [8.605, 2.27, 15.111], [5.06, 4.172, 14.144], [8.121, 6.983, 13.837], [0.933, 9.034, 16.103], [9.332, 3.652, 13.561], [0.813, 2.757, 14.066]]}, "run_times": ["melt and quench of 2 cells with the learned potential PET-MAD, 64 runs (161 atoms): 1,942 to 5,912 s each on 4 vCPUs (AMD EPYC, Intel Xeon).", "r²SCAN relaxation, 128 runs (161 atoms): 113 to 760 s each on 16 vCPUs (AMD EPYC, Intel Xeon).", "HSE06 single point, 4 runs (161 atoms): 579 to 783 s each on 16 vCPUs (AMD EPYC, Intel Xeon)."]}